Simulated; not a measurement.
{"formula": "GaAlN2", "space_group": "P3m1", "property": "barrier to an ion's migration", "of": {"ion": "Al", "charge": 3, "mechanism": "interstitial", "path": "the easiest that leads in all three directions"}, "method": {"name": "r²SCAN in a supercell, on paths from nudged elastic bands in the learned potential PET-MAD", "program": "The DFT code, with UPET 0.3.1 and ASE 3.30 for the paths", "known_error": "For insulators' own interstitials we have compared only four barriers with measurements, and plain r²SCAN was 0.2 to 0.4 eV too low for F in three fluorites, and 0.06 for Ag in AgBr; the highest of those barriers is about 1.0 eV."}, "notes": ["The barrier is the least energy, above the lowest form of one isolated interstitial, at which the hops that were found join into one network in three directions. The energy to make the interstitial, its binding to other defects, and zero-point motion are left out.", "The supercell has 72 atoms and repeats every 9.4 Å, with the crystal's lattice held. The interstitial is made by adding Al³⁺, against a uniform background charge, so no polaron goes with it. A real interstitial may take a lower charge than that.", "The potential's own figures, the hops' lengths and the size corrections come from structures that the learned potential PET-MAD relaxed and DFT didn't. The potential was trained on r²SCAN, and has no notion of charge.", "Each energy has its own size correction, for the strain between the defect and its periodic copies, which the potential finds in a cell of 216 atoms.", "The search follows a limited number of forms and hops, and can miss a lower path.", "Fixed settings of the search for hops, unless a run says otherwise: BFGS relaxes the defect's forms to 0.015 eV/Å or for 150 steps, whichever comes first. Each hop is first relaxed halfway along, in up to 5 of the roomiest ways past the atoms in between. Only hops that may bear on a barrier, and a few more, get a band, by one of those ways. Another way gets one only if its middle lies below that band's top, so a lower way can be missed. A band starts with 5 to 9 images between its ends, and has springs of 1 eV/Å² and the improved tangent. FIRE moves it to 0.3 eV/Å or for 25 steps, and then, with its top image climbing and looser limits for the others, to 0.04 eV/Å or for 80 steps. A band that passes a resting place is split there. A top image that hasn't settled is then moved on its own, by BFGS. A hop is given up if its ends relax to other places, if over 0.12 eV/Å is left on its top image, or if an atom jumps over 2.2 Å between images. In a larger cell BFGS relaxes each form and saddle to 0.01 eV/Å or for 110 steps, with a saddle kept from moving along its unstable mode, or along its band if none is found. It counts as lost there if its fastest atom's distance to one of its 4 nearest neighbours changes by over 0.3 Å. Any band still running 120 minutes into the search is stopped, and so is any relaxation at 180 minutes.", "Fixed settings of the denser bands in PET-MAD: up to 12 hops that still have no saddle, and may decide the easiest path or the barrier that was asked for, get such bands from two starts, and keep the lower. Those have 7 to 35 images between their ends, whatever number the run has set, and springs of 5 eV/Å². FIRE moves them whole for up to 250 steps, and only then do their top images climb, by BFGS. They are given up 220 minutes into the search, and in this potential the search's other two limits on time are 180 minutes longer than usual.", "Fixed settings of DFT's correction of a hop: it takes up to 10 quasi-Newton steps, which start from the potential's force constants and move no atom over 0.2 Å. They end once the next is predicted to change the energy by under 0.02 eV, or 0.06 after the last that is allowed, and that change is added. A saddle whose first forces reach 0.15 eV/Å (rms) is also tested by a step off it, if any step is left.", "The remaining notes are on the crystal's structure and ground state.", "The gap in r²SCAN is typically 20 to 30% too narrow, by our tests."], "values": {"barrier_in_all_three_directions_eV": 1.77, "hops_calculated_in_DFT": [{"between": "form A and form B", "atoms_move_by_Å": [2.36, 2.11], "saddle_above_the_lowest_form_eV": 1.62}, {"between": "form A and form B", "length_Å": 2.5, "direction": "along c", "saddle_above_the_lowest_form_eV": 1.77}], "neighbours_of_the_moving_ion": {"at_the_limiting_saddle": "3 N at 1.82 Å and 3 Ga at 2.22 Å", "nearest_other_atom_there": "N at 2.69 Å", "nearest_N_there_had_they_not_moved": "1.91 Å"}, "size_correction_in_the_barrier_eV": -0.33, "by_the_learned_potential_alone": {"barrier_in_all_three_directions_eV": 1.65, "energies_along_the_limiting_hop_without_size_correction_eV": [0.0, 0.41, 1.05, 1.74, 1.98, 0.97, 0.23], "limiting_hop_bows_by_Å": 0.0}}, "structure": {"cell": {"a": 3.143, "c": 5.093}, "sites": [["Ga", "1a", 0, 0, 0], ["Al", "1b", "1/3", "2/3", 0.498], ["N", "1a", 0, 0, 0.3851], ["N", "1b", "1/3", "2/3", 0.8698]], "relaxed_in": "r²SCAN", "starting_structure": "a calculated one from the Materials Project"}, "ground_state": {"method": "r²SCAN", "program": "dft", "energy_above_hull_meV_per_atom": 8, "magnetic_order": "none"}, "notes_on_the_results": {"notes": ["As the potential relaxes it, without DFT, the interstitial can rest in several forms. Form A is at (0.67, 0.33, 0.71), with 3 N at 1.88 Å, 3 more N at 2.36 Å, 3 Ga at 2.53 Å and 3 Al at 2.36 Å. Form B, which is 0.23 eV higher, is at (0.67, 0.33, 0.20), with 3 N at 1.92 Å, 3 more N at 2.41 Å, 3 Ga at 2.37 Å and 3 Al at 2.54 Å.", "On the potential's interstitial and saddle, r²SCAN found forces of 0.13 eV/Å (rms). Relaxing them in r²SCAN moved atoms by up to 0.03 Å. That took 1 step for the interstitial and 1 step for the saddle.", "Of 9 candidate hops, the potential has a finished band for each. With no correction for the cell's size, it has the limiting hop's top at 1.98 eV. The lowest hops that this calculation left to the potential are one from form B to form B, of 3.14 Å along a, with its top at 1.45 eV; one from form A to form B, in which 2 atoms move together, by 2.36 and 2.11 Å, at 1.49 eV; one from form A to form A, of 3.14 Å along a, at 1.56 eV.", "The easiest path, which crosses the crystal in the ab plane, takes 1.21 eV without a size correction, by a calculation that rests partly on structures which only the potential relaxed.", "In the supercell the potential has 1.89 eV for the saddle that limits its own easiest path, and on the same structures, with no atom moved, a second potential, PET-OMat, has 1.72 eV."]}, "run_times": {"this_property": ["The learned potential PET-MAD, relaxations and nudged elastic bands for an interstitial's hops, then single points of the smaller cell in PET-OMat (73 atoms, at least 9 paths, minima and saddles relaxed again with 217 atoms): 50 min on 16 vCPUs (AMD EPYC).", "The learned potential PET-MAD, finite-difference Hessian to precondition DFT's steps, 3 runs (73 atoms): 78 s to 1.8 min each on 4 vCPUs (AMD EPYC), summing to 4.7 min.", "r²SCAN single point (73 atoms, 1 k-point, charged cell): 18 s on 4 vCPUs (AMD EPYC).", "r²SCAN single point, 5 runs (73 atoms, 1 k-point, charged cell): 13 to 17 s each on 4 vCPUs (AMD EPYC), summing to 75 s.", "Together these used 14 vCPU-hours."]}}